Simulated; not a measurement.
{"formula": "Tm2Ru2O7", "space_group": "Fd-3m", "property": "altermagnetism and spin splitting", "method": {"name": "r²SCAN", "program": "our DFT code", "known_error": "Its classing of a given order agreed with a second analysis for all 137 antiferromagnets in our tests, so it is as sure as the calculated order and structure."}, "notes": ["These values belong to the calculated collinear order, which may well not be the real one, and another order would have others.", "The class leaves out the moments of the 4f electrons that are held in the core, and so holds only while those have no order of their own.", "The remaining notes are on the crystal's structure and ground state.", "Tm is calculated as trivalent, with its 4f electrons held in the core, so their moment and levels are left out. Its PAW file is pslibrary's, regenerated with an added f projector that was set by agreement with VASP.", "Tm's empty 4f level may really lie below the conduction band, and narrow the gap.", "r²SCAN can choose the wrong magnetic order, or give one to a crystal that really has none."], "caution": "Some of these results are doubtful; see the notes after them.", "values": {"is_altermagnet_without_4f_moments": false, "largest_spin_moment_within_a_sphere_without_4f_moments_μB": 1.18, "best_other_order_less_best_altermagnet_meV_per_magnetic_atom": null}, "structure": {"origin_choice": 2, "cell": {"a": 10.048}, "sites": [["Tm", "16c", 0, 0, 0], ["Ru", "16d", 0.5, 0.5, 0.5], ["O", "8a", 0.125, 0.125, 0.125], ["O", "48f", 0.4109, 0.125, 0.125]], "relaxed_in": "r²SCAN", "starting_structure": "a calculated one from the Materials Project"}, "ground_state": {"method": "r²SCAN", "program": "our DFT code", "energy_above_hull_meV_per_atom": 0, "magnetic_order_without_4f_moments": "antiferromagnetic", "kind_of_order_is_decided_in_this_method": false}, "notes_on_the_results": {"notes": ["In the calculated order, spins are opposed in 2/3 of the Ru–Ru pairs at 3.55 Å. The real crystal's pattern can be another.", "It isn't an altermagnet, since a translation takes one spin's atoms to the other's, which makes the two spins' bands the same at every k-point. Of the orders that were searched, the best altermagnet lies within 1 meV per Ru of it, which is too close to rank. That compares the best order of each sort on the structure and k-points of the search's rougher runs, and so leaves out what each gains by relaxing. The two oppose about the same shares of the near pairs of spins, so a list of orders by those shares may show them as one.", "The remaining notes are on the crystal's structure and ground state.", "The magnetic order is undecided, since the states that were compared may fill their orbitals differently.", "In its magnetic order, a distortion shifts atoms by up to 0.02 Å, which is averaged out in the structure that is given.", "Without a U, the gap in r²SCAN of a compound with moments on an open d shell can be several times too narrow.", "The ground state leaves out spin–orbit coupling, which is strong on Ru, and can change or remove the moments, and with them the order and any gap."]}}